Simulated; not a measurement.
{"material": "PbHfO₃/YScO₃ on PrScO₃(001)", "family": "junctions of perovskite oxides", "design": {"substrate": "PrScO3", "face": "001", "first": "PbHfO3", "second": "YScO3"}, "junction": "PbHfO₃/YScO₃ on PrScO₃(001)", "structure": "perovskite", "substrate": "PrScO₃", "face": "(001)", "method": {"program": "dft", "version": "0.2.0 for most permittivities and relaxations of superlattices", "settings": "PAW at 520 eV. Each layer is relaxed in r²SCAN as a strained bulk crystal. Its band edges are those of a dielectric-dependent hybrid, which is PBE0 with its share of exact exchange set once to the inverse of the layer's electronic permittivity in r²SCAN. r²SCAN adds the shifts from a finer k-mesh and from spin–orbit coupling. The potentials at the atoms of an r²SCAN superlattice line up the two layers, whose middles are held while the interfaces relax, and the barriers are the mean of its two interfaces'."}, "check_against_measurements": {"summary": "The barrier for holes was compared with five measured junctions (Schafranek et al., 2011; Treske et al., 2015; Baniecki et al., 2017; Kim et al., 2019; Hoffmann et al., 2026), which are too few for a verdict. Two of the five are photoemission values that their authors think 0.3 and 0.4 eV too small, and two more junctions were left out since laboratories disagree. Its mean error was 0.58 eV in a value, more than the measured values' mean size of 0.34 eV, and 0.43 eV in a change between two junctions, which beats predicting no change (0.73 eV) only through one of the five. Two barriers calculated as 1.1 eV were measured as 0.16 and 0.30 eV, and one calculated as −0.54 eV as 0.15 eV. HSE06, which hadn't been chosen beforehand, did better on the same five, with 0.37 eV in a value and 0.16 eV in a change. The barrier for electrons did worse than predicting no change, with a mean error of 1.2 eV on six junctions, whose values were derived from valence offsets and gaps, or from tunnelling fits that their authors call underestimates (Kim et al., 2017 and 2019; Cho et al., 2021). Alloys and the gaps are unchecked.", "properties": {"barrier for holes": {"bar": "missed, with too few cases, an error in a change of 0.43 eV, against a bar of 0.35 and 0.73 for predicting no change, and an error in a value of 0.58 eV, against a bar of 0.17", "least_change_taken_as_resolved": "0.75 eV"}}, "failed": {"barrier for electrons": "an error in a change of 0.83 eV, against a bar of 0.13 and 0.27 for predicting no change"}}, "warnings": "An alloy is one small ordered cell, the interfaces are undoped, and the atoms don't vibrate. Whether a layer could be grown, or would relax its strain, separate or take another structure, is untested. Each bulk layer keeps a centre of inversion, so a ferroelectric is calculated unpolarised. The superlattice's free planes can polarise. In five junctions with a titanate, barring their moves in the plane changed the r²SCAN line-up by up to 0.05 eV. Relaxed in the DFT code's r²SCAN, eleven alloys' lattice constants lay from 0.1% below to 0.8% above the interpolated ones, so an alloy's strains can be out by that much. Two B cations in equal amounts are in rock-salt order, whose gap may be far from a random alloy's. The layers share an AO plane at one interface and a BO₂ plane at the other, and the barriers are the mean of the two. Those planes leave no charge even where the cations' valences differ, so any electron gas is left out.", "definitions": "The barrier for electrons is the second layer's conduction edge less the first's, and that for holes is the first's valence edge less the second's. Of the four methods, the last is the result, and the only one that the check against measurements speaks of. The substrate only sets the lattice in the plane. Strain is positive under tension, against a lattice that in an alloy is interpolated linearly between calculated ones.", "barriers_from_the_first_layer_into_the_second_eV": {"r²SCAN": {"electrons": 1.232, "holes": 0.28}, "HSE06": {"electrons": 1.636, "holes": 0.545}, "dielectric-dependent hybrid": {"electrons": 1.776, "holes": 0.791}, "that hybrid with spin–orbit coupling": {"electrons": 2.146, "holes": 0.784}}, "calculated_alignment": "straddling (type I)", "layers": [{"material": "PbHfO₃", "is_an_ordered_model_of_an_alloy": false, "strains_along_the_cell_vectors_in_the_plane_percent": [-1.82, -1.82], "principal_strains_in_the_plane_percent": [-1.82, -1.82], "strain_along_the_growth_percent": 1.6, "mean_bonds_A": {"Hf–O": 2.079}, "mean_B_O_B_angles_degrees": {"in the plane": 156.3, "across the plane": 162.6}, "electronic_permittivity_r2scan": 5.79, "share_of_exact_exchange": 0.173, "orbitals_of_the_edges_r2scan": {"valence": {"O 2p": 0.755, "Pb 6s": 0.237}, "conduction": {"O 2s": 0.151, "O 2p": 0.083, "Hf 5s": 0.01, "Hf 6s": 0.006, "Hf 5d": 0.049, "Pb 6p": 0.699}}, "gap_eV": {"r²SCAN": 3.073, "HSE06": 3.633, "dielectric-dependent hybrid": 3.789, "that hybrid with spin–orbit coupling": 3.424}, "structure_before_relaxing_A": {"symbols": ["O", "O", "O", "O", "O", "O", "O", "O", "O", "O", "O", "O", "Hf", "Hf", "Hf", "Hf", "Pb", "Pb", "Pb", "Pb"], "cell": [[5.708, 0.0, 0.0], [0.0, 5.708, 0.0], [0.0, 0.0, 8.313274]], "positions": [[1.2843, 1.5697, -0.207838], [4.1383, 1.2843, 0.207838], [1.5697, 4.4237, -0.207838], [4.4237, 4.1383, 0.207838], [0.285392, 0.0, 2.078319], [2.568608, 2.854, 2.078319], [1.2843, 1.5697, 4.364475], [4.1383, 1.2843, 3.948799], [1.5697, 4.4237, 4.364475], [4.4237, 4.1383, 3.948799], [-0.285392, 0.0, 6.234956], [3.139392, 2.854, 6.234956], [0.0, 0.0, 0.0], [2.854, 2.854, 0.0], [0.0, 0.0, 4.156637], [2.854, 2.854, 4.156637], [2.854, 0.0, 2.078319], [0.0, 2.854, 2.078319], [2.854, 0.0, 6.234956], [0.0, 2.854, 6.234956]]}, "structure_after_relaxing_A": {"symbols": ["O", "O", "O", "O", "O", "O", "O", "O", "O", "O", "O", "O", "Hf", "Hf", "Hf", "Hf", "Pb", "Pb", "Pb", "Pb"], "cell": [[5.708, 0.0, 0.0], [0.0, 5.708, 0.0], [0.0, 0.0, 8.353467]], "positions": [[1.172421, 1.680335, 8.130644], [4.026421, 1.173665, 0.222823], [1.681579, 4.534335, 8.130644], [4.535579, 4.027665, 0.222823], [0.316611, 0.039615, 2.088367], [2.537389, 2.893615, 2.088367], [1.172421, 1.680335, 4.399557], [4.026421, 1.173665, 3.95391], [1.681579, 4.534335, 4.399557], [4.535579, 4.027665, 3.95391], [5.391389, -0.039615, 6.2651], [3.170611, 2.814385, 6.2651], [0.0, 0.0, -0.0], [2.854, 2.854, -0.0], [0.0, 0.0, 4.176734], [2.854, 2.854, 4.176734], [2.844418, -0.08499, 2.088367], [0.009582, 2.76901, 2.088367], [2.863582, 0.08499, 6.2651], [-0.009582, 2.93899, 6.2651]]}}, {"material": "YScO₃", "is_an_ordered_model_of_an_alloy": false, "strains_along_the_cell_vectors_in_the_plane_percent": [2.4, 2.4], "principal_strains_in_the_plane_percent": [2.4, 2.4], "strain_along_the_growth_percent": -1.88, "mean_bonds_A": {"Sc–O": 2.12}, "mean_B_O_B_angles_degrees": {"in the plane": 142.1, "across the plane": 135.0}, "electronic_permittivity_r2scan": 4.37, "share_of_exact_exchange": 0.229, "orbitals_of_the_edges_r2scan": {"valence": {"O 2p": 0.99, "Y 4d": 0.006}, "conduction": {"O 2p": 0.056, "Sc 3d": 0.796, "Y 4d": 0.148}}, "gap_eV": {"r²SCAN": 4.585, "HSE06": 5.814, "dielectric-dependent hybrid": 6.356, "that hybrid with spin–orbit coupling": 6.354}, "structure_before_relaxing_A": {"symbols": ["O", "O", "O", "O", "O", "O", "O", "O", "O", "O", "O", "O", "Sc", "Sc", "Sc", "Sc", "Y", "Y", "Y", "Y"], "cell": [[5.708, 0.0, 0.0], [0.0, 5.708, 0.0], [0.0, 0.0, 7.771437]], "positions": [[1.2843, 1.5697, -0.194282], [4.1383, 1.2843, 0.194282], [1.5697, 4.4237, -0.194282], [4.4237, 4.1383, 0.194282], [0.285406, 0.0, 1.942859], [2.568594, 2.854, 1.942859], [1.2843, 1.5697, 4.08], [4.1383, 1.2843, 3.691437], [1.5697, 4.4237, 4.08], [4.4237, 4.1383, 3.691437], [-0.285406, 0.0, 5.828578], [3.139406, 2.854, 5.828578], [0.0, 0.0, 0.0], [2.854, 2.854, 0.0], [0.0, 0.0, 3.885718], [2.854, 2.854, 3.885718], [2.854, 0.0, 1.942859], [0.0, 2.854, 1.942859], [2.854, 0.0, 5.828578], [0.0, 2.854, 5.828578]]}, "structure_after_relaxing_A": {"symbols": ["O", "O", "O", "O", "O", "O", "O", "O", "O", "O", "O", "O", "Sc", "Sc", "Sc", "Sc", "Y", "Y", "Y", "Y"], "cell": [[5.708, 0.0, 0.0], [0.0, 5.708, 0.0], [0.0, 0.0, 7.734576]], "positions": [[1.079833, 1.783538, 7.251832], [3.933833, 1.070462, 0.482744], [1.774167, 4.637538, 7.251832], [4.628167, 3.924462, 0.482744], [0.726664, 0.3373, 1.933644], [2.127336, 3.1913, 1.933644], [1.079833, 1.783538, 4.350032], [3.933833, 1.070462, 3.384544], [1.774167, 4.637538, 4.350032], [4.628167, 3.924462, 3.384544], [4.981336, -0.3373, 5.800932], [3.580664, 2.5167, 5.800932], [0.0, 0.0, -0.0], [2.854, 2.854, -0.0], [0.0, 0.0, 3.867288], [2.854, 2.854, 3.867288], [2.895671, -0.312914, 1.933644], [-0.041671, 2.541086, 1.933644], [2.812329, 0.312914, 5.800932], [0.041671, 3.166914, 5.800932]]}}], "superlattice": {"thicknesses_A": {"PbHfO₃": 23.0, "YScO₃": 25.1}, "atoms_held": [1, 3, 6, 8, 11, 14, 17, 20, 23, 26, 29, 31, 34, 36, 39, 42, 45, 48, 51, 53, 56, 59, 63, 66, 70, 73, 76, 79, 82, 85, 89, 92, 95, 98, 102, 105, 108, 111, 115, 118], "structure_before_relaxing_A": {"symbols": ["O", "O", "O", "O", "O", "O", "O", "O", "O", "O", "O", "O", "O", "O", "O", "O", "O", "O", "O", "O", "O", "O", "O", "O", "O", "O", "O", "O", "O", "O", "O", "O", "O", "Hf", "Hf", "Hf", "Hf", "Hf", "Hf", "Hf", "Hf", "Hf", "Hf", "Hf", "Pb", "Pb", "Pb", "Pb", "Pb", "Pb", "Pb", "Pb", "Pb", "Pb", "Pb", "O", "O", "O", "O", "O", "O", "O", "O", "O", "O", "O", "O", "O", "O", "O", "O", "O", "O", "O", "O", "O", "O", "O", "O", "O", "O", "O", "O", "O", "O", "O", "O", "O", "O", "O", "O", "O", "O", "O", "Sc", "Sc", "Sc", "Sc", "Sc", "Sc", "Sc", "Sc", "Sc", "Sc", "Sc", "Sc", "Sc", "Y", "Y", "Y", "Y", "Y", "Y", "Y", "Y", "Y", "Y", "Y", "Y", "Y"], "cell": [[5.708, 0.0, 0.0], [0.0, 5.708, 0.0], [0.0, 0.0, 48.109406]], "positions": [[1.172421, 1.680335, 47.886583], [1.172421, 1.680335, 8.130644], [1.172421, 1.680335, 16.484111], [4.026421, 1.173665, 8.57629], [4.026421, 1.173665, 16.929757], [1.681579, 4.534335, 47.886583], [1.681579, 4.534335, 8.130644], [1.681579, 4.534335, 16.484111], [4.535579, 4.027665, 8.57629], [4.535579, 4.027665, 16.929757], [0.316611, 0.039615, 2.088367], [0.316611, 0.039615, 10.441834], [0.316611, 0.039615, 18.795301], [2.537389, 2.893615, 2.088367], [2.537389, 2.893615, 10.441834], [2.537389, 2.893615, 18.795301], [1.172421, 1.680335, 4.399557], [1.172421, 1.680335, 12.753024], [1.172421, 1.680335, 21.106491], [4.026421, 1.173665, 3.95391], [4.026421, 1.173665, 12.307377], [4.026421, 1.173665, 20.660844], [1.681579, 4.534335, 4.399557], [1.681579, 4.534335, 12.753024], [1.681579, 4.534335, 21.106491], [4.535579, 4.027665, 3.95391], [4.535579, 4.027665, 12.307377], [4.535579, 4.027665, 20.660844], [5.391389, 5.668385, 6.2651], [5.391389, 5.668385, 14.618567], [3.170611, 2.814385, 6.2651], [3.170611, 2.814385, 14.618567], [3.170611, 2.814385, 22.972034], [0.0, 0.0, -0.0], [0.0, 0.0, 8.353467], [0.0, 0.0, 16.706934], [2.854, 2.854, 8.353467], [2.854, 2.854, 16.706934], [0.0, 0.0, 4.176734], [0.0, 0.0, 12.530201], [0.0, 0.0, 20.883668], [2.854, 2.854, 4.176734], [2.854, 2.854, 12.530201], [2.854, 2.854, 20.883668], [2.844418, 5.62301, 2.088367], [2.844418, 5.62301, 10.441834], [2.844418, 5.62301, 18.795301], [0.009582, 2.76901, 2.088367], [0.009582, 2.76901, 10.441834], [0.009582, 2.76901, 18.795301], [2.863582, 0.08499, 6.2651], [2.863582, 0.08499, 14.618567], [5.698418, 2.93899, 6.2651], [5.698418, 2.93899, 14.618567], [5.698418, 2.93899, 22.972034], [1.079833, 1.783538, 24.422934], [1.079833, 1.783538, 32.15751], [1.079833, 1.783538, 39.892086], [3.933833, 1.070462, 25.388422], [3.933833, 1.070462, 33.122998], [3.933833, 1.070462, 40.857574], [3.933833, 1.070462, 0.482744], [1.774167, 4.637538, 24.422934], [1.774167, 4.637538, 32.15751], [1.774167, 4.637538, 39.892086], [4.628167, 3.924462, 25.388422], [4.628167, 3.924462, 33.122998], [4.628167, 3.924462, 40.857574], [4.628167, 3.924462, 0.482744], [0.726664, 0.3373, 26.839322], [0.726664, 0.3373, 34.573898], [0.726664, 0.3373, 42.308474], [2.127336, 3.1913, 26.839322], [2.127336, 3.1913, 34.573898], [2.127336, 3.1913, 42.308474], [1.079833, 1.783538, 29.25571], [1.079833, 1.783538, 36.990286], [1.079833, 1.783538, 44.724862], [3.933833, 1.070462, 28.290222], [3.933833, 1.070462, 36.024798], [3.933833, 1.070462, 43.759374], [1.774167, 4.637538, 29.25571], [1.774167, 4.637538, 36.990286], [1.774167, 4.637538, 44.724862], [4.628167, 3.924462, 28.290222], [4.628167, 3.924462, 36.024798], [4.628167, 3.924462, 43.759374], [4.981336, 5.3707, 22.972034], [4.981336, 5.3707, 30.70661], [4.981336, 5.3707, 38.441186], [4.981336, 5.3707, 46.175762], [3.580664, 2.5167, 30.70661], [3.580664, 2.5167, 38.441186], [3.580664, 2.5167, 46.175762], [0.0, 0.0, 24.905678], [0.0, 0.0, 32.640254], [0.0, 0.0, 40.37483], [2.854, 2.854, 24.905678], [2.854, 2.854, 32.640254], [2.854, 2.854, 40.37483], [2.854, 2.854, 0.0], [0.0, 0.0, 28.772966], [0.0, 0.0, 36.507542], [0.0, 0.0, 44.242118], [2.854, 2.854, 28.772966], [2.854, 2.854, 36.507542], [2.854, 2.854, 44.242118], [2.895671, 5.395086, 26.839322], [2.895671, 5.395086, 34.573898], [2.895671, 5.395086, 42.308474], [5.666329, 2.541086, 26.839322], [5.666329, 2.541086, 34.573898], [5.666329, 2.541086, 42.308474], [2.812329, 0.312914, 22.972034], [2.812329, 0.312914, 30.70661], [2.812329, 0.312914, 38.441186], [2.812329, 0.312914, 46.175762], [0.041671, 3.166914, 30.70661], [0.041671, 3.166914, 38.441186], [0.041671, 3.166914, 46.175762]]}, "structure_after_relaxing_A": {"symbols": ["O", "O", "O", "O", "O", "O", "O", "O", "O", "O", "O", "O", "O", "O", "O", "O", "O", "O", "O", "O", "O", "O", "O", "O", "O", "O", "O", "O", "O", "O", "O", "O", "O", "Hf", "Hf", "Hf", "Hf", "Hf", "Hf", "Hf", "Hf", "Hf", "Hf", "Hf", "Pb", "Pb", "Pb", "Pb", "Pb", "Pb", "Pb", "Pb", "Pb", "Pb", "Pb", "O", "O", "O", "O", "O", "O", "O", "O", "O", "O", "O", "O", "O", "O", "O", "O", "O", "O", "O", "O", "O", "O", "O", "O", "O", "O", "O", "O", "O", "O", "O", "O", "O", "O", "O", "O", "O", "O", "O", "Sc", "Sc", "Sc", "Sc", "Sc", "Sc", "Sc", "Sc", "Sc", "Sc", "Sc", "Sc", "Sc", "Y", "Y", "Y", "Y", "Y", "Y", "Y", "Y", "Y", "Y", "Y", "Y", "Y"], "cell": [[5.708, 0.0, 0.0], [0.0, 5.708, 0.0], [0.0, 0.0, 48.109406]], "positions": [[1.166172, 1.621891, 47.591333], [1.172421, 1.680335, 8.130644], [1.195981, 1.661396, 16.461184], [4.026421, 1.173665, 8.57629], [4.051946, 1.198641, 16.956769], [1.656507, 4.514659, 47.585409], [1.681579, 4.534335, 8.130644], [1.667272, 4.518026, 16.459773], [4.535579, 4.027665, 8.57629], [4.528893, 4.038609, 16.942062], [0.262152, -0.070156, 2.078977], [0.316611, 0.039615, 10.441834], [0.358433, 0.030213, 18.802491], [2.569566, 2.701821, 2.096285], [2.537389, 2.893615, 10.441834], [2.504373, 2.860597, 18.801036], [1.235064, 1.603648, 4.454721], [1.172421, 1.680335, 12.753024], [1.316657, 1.586807, 21.264265], [4.045605, 1.174499, 3.985255], [4.026421, 1.173665, 12.307377], [4.078467, 1.21387, 20.571394], [1.621457, 4.465354, 4.432408], [1.681579, 4.534335, 12.753024], [1.78247, 4.618097, 21.333166], [4.528255, 4.024075, 3.976373], [4.535579, 4.027665, 12.307377], [4.575915, 4.039325, 20.53799], [5.378028, 5.647444, 6.274712], [5.391389, 5.668385, 14.618567], [3.183529, 2.780039, 6.273276], [3.170611, 2.814385, 14.618567], [3.338399, 2.596918, 22.867922], [-0.028307, 0.016937, 0.015783], [0.0, 0.0, 8.353467], [0.015827, 0.001006, 16.717718], [2.854, 2.854, 8.353467], [2.842726, 2.867943, 16.709457], [0.00632, 0.012772, 4.199988], [0.0, 0.0, 12.530201], [-0.003143, 0.0092, 20.910474], [2.844093, 2.877817, 4.174953], [2.854, 2.854, 12.530201], [2.891789, 2.928034, 20.880302], [2.869344, 5.879116, 2.125953], [2.844418, 5.62301, 10.441834], [2.882576, 5.726282, 18.801779], [-0.020437, 2.940018, 2.126614], [0.009582, 2.76901, 10.441834], [-0.034869, 2.781741, 18.743034], [2.859728, 0.132106, 6.269644], [2.863582, 0.08499, 14.618567], [5.695479, 2.965498, 6.270757], [5.698418, 2.93899, 14.618567], [5.768749, 2.958177, 22.990925], [1.273588, 1.633527, 24.452616], [1.079833, 1.783538, 32.15751], [1.078331, 1.789023, 39.892282], [4.067213, 1.14393, 25.357382], [3.933833, 1.070462, 33.122998], [3.938048, 1.078453, 40.855859], [3.901463, 0.997903, 0.197781], [1.933178, 4.70775, 24.490885], [1.774167, 4.637538, 32.15751], [1.771976, 4.640505, 39.887624], [4.639057, 3.970338, 25.435002], [4.628167, 3.924462, 33.122998], [4.62324, 3.934684, 40.861794], [4.712701, 3.855245, 0.207512], [0.746024, 0.312382, 26.839628], [0.726664, 0.3373, 34.573898], [0.736196, 0.346217, 42.296229], [2.130359, 3.191571, 26.829626], [2.127336, 3.1913, 34.573898], [2.127109, 3.199215, 42.299727], [1.08096, 1.775109, 29.241848], [1.079833, 1.783538, 36.990286], [1.094492, 1.780726, 44.723176], [3.958334, 1.078075, 28.246793], [3.933833, 1.070462, 36.024798], [3.947118, 1.076518, 43.752716], [1.766182, 4.617617, 29.279809], [1.774167, 4.637538, 36.990286], [1.793313, 4.654122, 44.702524], [4.64166, 3.906449, 28.312651], [4.628167, 3.924462, 36.024798], [4.65118, 3.922587, 43.769366], [5.055608, 5.687869, 22.874518], [4.97899, 5.371607, 30.70567], [4.981336, 5.3707, 38.441186], [5.019823, 5.403178, 46.156193], [3.577888, 2.506967, 30.702457], [3.580664, 2.5167, 38.441186], [3.552254, 2.545899, 46.150161], [0.066982, -0.0536, 24.897825], [0.0, 0.0, 32.640254], [0.000171, 0.004606, 40.367656], [2.886071, 2.875311, 24.916713], [2.854, 2.854, 32.640254], [2.853143, 2.85972, 40.370683], [2.899726, 2.895846, 0.006677], [0.011082, -0.020129, 28.768708], [0.0, 0.0, 36.507542], [0.019462, 0.001029, 44.215759], [2.852425, 2.860066, 28.766313], [2.854, 2.854, 36.507542], [2.854433, 2.86484, 44.230258], [2.927255, 5.416569, 26.765226], [2.895671, 5.395086, 34.573898], [2.900376, 5.403046, 42.305724], [5.652699, 2.503357, 26.872496], [5.666329, 2.541086, 34.573898], [5.666176, 2.5447, 42.298989], [2.810168, 0.359217, 22.965565], [2.810156, 0.307991, 30.708693], [2.812329, 0.312914, 38.441186], [2.803669, 0.34493, 46.175672], [0.040887, 3.163302, 30.696586], [0.041671, 3.166914, 38.441186], [0.036832, 3.161894, 46.171188]]}}, "run_times": ["r²SCAN relaxation of a strained layer in the DFT code, 4 runs (20 atoms): 41 to 95 s each on 16 vCPUs (Intel Xeon).", "r²SCAN bands and permittivity of a strained layer in the DFT code, 2 runs (20 atoms): 94 to 160 s each on 16 vCPUs (Intel Xeon).", "r²SCAN, HSE06, dielectric-dependent hybrid and spin–orbit levels of a strained layer in the DFT code, 2 runs (20 atoms): 146 to 192 s each on 16 vCPUs (AMD EPYC, Intel Xeon).", "r²SCAN relaxation of the superlattice (120 atoms): 207 s on 16 vCPUs (AMD EPYC)."]}